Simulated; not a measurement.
{"formula": "PdInSn", "space_group": "F-43m", "property": "Mössbauer parameters", "of": {"nucleus": "119Sn"}, "method": {"name": "r²SCAN", "program": "dft", "known_error": "In our tests its isomer shifts missed 27 measured ones by 0.12 mm/s on average, and its splittings were typically a quarter off, and too large for tin(II)."}, "notes": ["The parameters are for atoms at rest. Velocities are for the γ ray of 23.87 keV.", "The isomer shift is against CaSnO₃ or SnO₂, from the density at the nucleus by a straight line that is fitted to the measured shifts of 27 sites. How well it ranks similar crystals hasn't been tested.", "The values leave out spin–orbit coupling."], "structure": {"cell": {"a": 6.424}, "sites": [["Pd", "4a", 0, 0, 0], ["In", "4c", 0.25, 0.25, 0.25], ["Sn", "4d", 0.75, 0.75, 0.75]], "relaxed_in": "r²SCAN", "starting_structure": "a calculated one from the Alexandria database"}, "values": {"sites": {"Sn": {"isomer_shift_mm_per_s": 2.05, "quadrupole_splitting_mm_per_s": 0}}}, "ground_state": {"method": "r²SCAN", "program": "dft", "energy_above_hull_meV_per_atom": 0, "magnetic_order": "none"}, "notes_on_the_results": {"notes": ["By Löwdin's projections, Sn's valence shell holds 1.38 s and 2.55 p electrons. These counts move charge from anions to cations, so they compare only between sites with like neighbours, and to about 0.03 electron. In a few test crystals an s electron was worth about +3.6 mm/s of shift, and a p electron −0.4."]}, "run_times": {"this_property": ["r²SCAN single point with electric field gradients, 2 runs (3 atoms): 12 s (18×18×18 k-mesh) and 24 s (25×25×25 k-mesh) on 4 vCPUs (AMD EPYC).", "r²SCAN single point (3 atoms, 15×15×15 k-mesh): 12 s on 4 vCPUs (AMD EPYC).", "Together these used 3.2 vCPU-minutes."]}}